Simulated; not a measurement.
{"series": "W adatoms on Mo(110), with a pseudomorphic cap beneath them", "what_changes": "the cap", "about": "These values are gathered from the members' own records, and the series may have further members that aren't given here. A pair of members is compared in the methods that have both. The methods disagree on it if two put it in opposite orders, each by more than any stated margin, and it's otherwise too close to tell if one is within that margin. Signs are counted likewise. A percentage is null where the mean size is within the margin. Agreement between methods doesn't show that they're right.", "quantities": [{"quantity": "barrier for hopping, in the easiest direction, in eV", "methods_and_checks": [{"for": ["none"], "about": "Plane-wave PAW in the DFT code. Sites and paths were searched on a learned potential that was corrected to each member's first method, and were converged in every semilocal one, while any hybrid's values are single points. A barrier for hopping is the highest saddle on the lowest route that was found from the adatom's lowest site to a copy of it, less that site's energy. On flat faces, mostly of metals, r²SCAN+rVV10's barriers have a median error of 26% against 87 measurements, which misses our mark of 20%."}, {"for": ["1 Nb layer", "2 Nb layers", "1 Ru layer", "1 Pd layer", "1 Ag layer", "1 Ta layer", "2 Ta layers", "1 W layer", "2 W layers"], "about": "Plane-wave PAW in the DFT code. Sites and paths were searched on a learned potential that was corrected to each member's first method, and were converged in every semilocal one, while any hybrid's values are single points. A barrier for hopping is the highest saddle on the lowest route that was found from the adatom's lowest site to a copy of it, less that site's energy. On flat faces, mostly of metals, r²SCAN+rVV10's barriers have a median error of 26% against 87 measurements, which misses our mark of 20%. No strained, capped, alloyed or partly covered metal was among them."}], "members": [{"member": "none", "r²SCAN+rVV10": 0.713, "PBEsol": 0.712, "RPBE": 0.677}, {"member": "1 Nb layer", "r²SCAN+rVV10": 0.401, "PBEsol": 0.431, "RPBE": 0.411}, {"member": "2 Nb layers", "r²SCAN+rVV10": 0.393, "PBEsol": 0.409, "RPBE": 0.379}, {"member": "1 Ru layer", "note": "Its own record lists a doubt.", "r²SCAN+rVV10": 0.695, "PBEsol": 0.709, "RPBE": 0.687}, {"member": "1 Pd layer", "note": "Its own record lists a doubt, and the adatom is only metastable on the surface. A rearranged structure has an adsorption energy of -6.63 eV in r²SCAN+rVV10.", "r²SCAN+rVV10": 0.92, "PBEsol": 1.059, "RPBE": 0.856}, {"member": "1 Ag layer", "note": "Its own record lists a doubt.", "r²SCAN+rVV10": 0.29, "PBEsol": 0.393, "RPBE": 0.249}, {"member": "1 Ta layer", "r²SCAN+rVV10": 0.6, "PBEsol": 0.62, "RPBE": 0.602}, {"member": "2 Ta layers", "r²SCAN+rVV10": 0.63, "PBEsol": 0.628, "RPBE": 0.629}, {"member": "1 W layer", "r²SCAN+rVV10": 0.931, "PBEsol": 0.922, "RPBE": 0.888}, {"member": "2 W layers", "r²SCAN+rVV10": 0.947, "PBEsol": 0.942, "RPBE": 0.903}], "agreement": {"margin": 0.02, "all methods": {"on_each_member's_sign": {"agree": 10, "disagree": 0}, "on_each_pair's_order": {"agree": 38, "disagree": 2, "too_close_to_tell": 5}}, "PBEsol against r²SCAN+rVV10": {"on_each_member's_sign": {"agree": 10, "disagree": 0}, "on_each_pair's_order": {"agree": 38, "disagree": 1, "too_close_to_tell": 6}, "mean_difference": 0.0305, "mean_absolute_difference_as_percent_of_the_mean_size": 5.2, "mean_absolute_difference_in_changes_between_members_as_percent_of_their_mean_size": 18.2}, "RPBE against r²SCAN+rVV10": {"on_each_member's_sign": {"agree": 10, "disagree": 0}, "on_each_pair's_order": {"agree": 41, "disagree": 0, "too_close_to_tell": 4}, "mean_difference": -0.0239, "mean_absolute_difference_as_percent_of_the_mean_size": 4.0, "mean_absolute_difference_in_changes_between_members_as_percent_of_their_mean_size": 10.4}}}, {"quantity": "adsorption energy, in eV", "methods_and_checks": ["Plane-wave PAW in the DFT code. Sites and paths were searched on a learned potential that was corrected to each member's first method, and were converged in every semilocal one, while any hybrid's values are single points. An adsorption energy is from the clean slab and the free atom, and is negative where the atom binds. Against 26 measured adsorption energies of metal atoms, nearly all on metals, r²SCAN+rVV10's median error is 26% (0.53 eV; always guessing the measured median gives 15%), and it binds too strongly in 21. That misses our mark of 10%."], "members": [{"member": "none", "r²SCAN+rVV10": -6.472, "PBEsol": -7.308, "RPBE": -6.059}, {"member": "1 Nb layer", "r²SCAN+rVV10": -5.397, "PBEsol": -6.237, "RPBE": -5.131}, {"member": "2 Nb layers", "r²SCAN+rVV10": -5.381, "PBEsol": -6.248, "RPBE": -5.085}, {"member": "1 Ru layer", "note": "Its own record lists a doubt.", "r²SCAN+rVV10": -6.965, "PBEsol": -7.881, "RPBE": -6.371}, {"member": "1 Pd layer", "note": "Its own record lists a doubt, and the adatom is only metastable on the surface. A rearranged structure has an adsorption energy of -6.63 eV in r²SCAN+rVV10.", "r²SCAN+rVV10": -4.092, "PBEsol": -5.05, "RPBE": -3.557}, {"member": "2 Pd layers", "note": "Its own record lists a doubt, and the adatom is only metastable on the surface. A rearranged structure has an adsorption energy of -7.16 eV in r²SCAN+rVV10.", "r²SCAN+rVV10": -5.938, "PBEsol": -6.868, "RPBE": -5.27}, {"member": "1 Ag layer", "note": "Its own record lists a doubt.", "r²SCAN+rVV10": -2.739, "PBEsol": -3.211, "RPBE": -2.195}, {"member": "2 Ag layers", "note": "Its own record lists a doubt, and the adatom is only metastable on the surface. In RPBE its slab has a lower, reconstructed top layer, from which any adsorption energy counts.", "r²SCAN+rVV10": -2.663, "PBEsol": -3.164, "RPBE": -2.086}, {"member": "1 Ta layer", "r²SCAN+rVV10": -5.864, "PBEsol": -6.661, "RPBE": -5.503}, {"member": "2 Ta layers", "r²SCAN+rVV10": -6.029, "PBEsol": -6.757, "RPBE": -5.653}, {"member": "1 W layer", "r²SCAN+rVV10": -6.936, "PBEsol": -7.641, "RPBE": -6.45}, {"member": "2 W layers", "r²SCAN+rVV10": -6.814, "PBEsol": -7.517, "RPBE": -6.344}], "agreement": {"margin": 0.02, "all methods": {"on_each_member's_sign": {"agree": 12, "disagree": 0}, "on_each_pair's_order": {"agree": 62, "disagree": 3, "too_close_to_tell": 1}}, "PBEsol against r²SCAN+rVV10": {"on_each_member's_sign": {"agree": 12, "disagree": 0}, "on_each_pair's_order": {"agree": 64, "disagree": 1, "too_close_to_tell": 1}, "mean_difference": -0.771, "mean_absolute_difference_as_percent_of_the_mean_size": 14.2, "mean_absolute_difference_in_changes_between_members_as_percent_of_their_mean_size": 10.7}, "RPBE against r²SCAN+rVV10": {"on_each_member's_sign": {"agree": 12, "disagree": 0}, "on_each_pair's_order": {"agree": 63, "disagree": 2, "too_close_to_tell": 1}, "mean_difference": 0.465, "mean_absolute_difference_as_percent_of_the_mean_size": 8.6, "mean_absolute_difference_in_changes_between_members_as_percent_of_their_mean_size": 8.8}}}, {"quantity": "barrier for exchange with a surface atom, in eV", "methods_and_checks": ["Plane-wave PAW in the DFT code. Sites and paths were searched on a learned potential that was corrected to each member's first method, and were converged in every semilocal one, while any hybrid's values are single points. In an exchange the adatom takes a surface atom's place, and that atom becomes the adatom. On flat faces, mostly of metals, r²SCAN+rVV10's barriers have a median error of 26% against 87 measurements, which misses our mark of 20%. No strained, capped, alloyed or partly covered metal was among them."], "members": [{"member": "1 Ru layer", "note": "Its own record lists a doubt.", "r²SCAN+rVV10": 0.387, "PBEsol": 0.5, "RPBE": 0.43}, {"member": "1 Pd layer", "note": "Its own record lists a doubt, and the adatom is only metastable on the surface. A rearranged structure has an adsorption energy of -6.63 eV in r²SCAN+rVV10.", "r²SCAN+rVV10": 0.307, "PBEsol": 0.205, "RPBE": 0.357}, {"member": "1 Ag layer", "note": "Its own record lists a doubt.", "r²SCAN+rVV10": 0.759, "PBEsol": 0.767, "RPBE": 0.401}], "agreement": {"margin": 0.02, "all methods": {"on_each_member's_sign": {"agree": 3, "disagree": 0}, "on_each_pair's_order": {"agree": 2, "disagree": 1}}, "PBEsol against r²SCAN+rVV10": {"on_each_member's_sign": {"agree": 3, "disagree": 0}, "on_each_pair's_order": {"agree": 3, "disagree": 0}, "mean_difference": 0.00633, "mean_absolute_difference_as_percent_of_the_mean_size": 15.3, "mean_absolute_difference_in_changes_between_members_as_percent_of_their_mean_size": 47.6}, "RPBE against r²SCAN+rVV10": {"on_each_member's_sign": {"agree": 3, "disagree": 0}, "on_each_pair's_order": {"agree": 2, "disagree": 1}, "mean_difference": -0.0883, "mean_absolute_difference_as_percent_of_the_mean_size": 31.0, "mean_absolute_difference_in_changes_between_members_as_percent_of_their_mean_size": 90.3}}}]}